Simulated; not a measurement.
{"film": "amorphous In–Ga oxide (In:Ga = 3:1)", "defect": "none", "method": "Plane-wave PAW DFT in VASP 6.6.1, with the potentials In_d, Ga_d_GW, Zn, O and H, at 450 eV, in a periodic amorphous cell of about 72 metal atoms, made self-consistent at the one k-point (¼, ¼, ¼). Each run begins with a rough one in PBEsol, which in a charged cell gives a BRMIX warning, as it starts from neutral atoms. Every run is a single point at a structure that r²SCAN relaxed in our DFT code, in a cell that a learned potential had quenched. r²SCAN and LAK are meta-GGAs, and HSE06 is a screened hybrid. A quadrupole coupling, as NMR sees it, is C_Q = eQV_zz/h, where V_zz is the largest principal value in size of the electric field gradient at the nucleus, with the atoms at rest and no spin. η is that tensor's asymmetry, from 0 to 1, and near 1 the sign of C_Q means little. Q is 2.85783 for ²H, −25.58 for ¹⁷O, 772 for ¹¹⁵In, 107 for ⁷¹Ga and 122 for ⁶⁷Zn, in mb (Pyykkö, Mol. Phys. 116, 1328, 2018), the last good to 8%. The cores are frozen, so their polarisation is left out. Semicore r²SCAN frees the s and p shells under the metals' d shells, with their _sv_GW potentials at 520 eV. In, Ga and Zn count as bonded to O within 2.65, 2.35 and 2.5 Å, and to H within 2.45, 2.2 and 2.25, and H to O within 1.3.", "film's_making": "The film is modelled by 8 cubic, periodic and stoichiometric cells of 180 atoms, with no surface and no hydrogen of their own. A learned potential cooled each from a melt, at 10 K/ps from 1,900 to 700 K, at no pressure. r²SCAN relaxed the cells to zero pressure, though a cube keeps a shear stress of about 1 GPa, and aged them: it put a vacancy (neutral, and +2) or a proton at each O, or a hydride beside each metal atom, relaxed, undid that and relaxed again, and kept any form that was over 0.04 eV lower with no O–O or metal–metal bond. A wider search can still find lower ones. A sputtered or ALD film isn't made so, and its structure may differ.", "known_errors": "Against PySCF's r²SCAN with all electrons in 11 small molecules, the gradients at In, Ga and Zn were on average 10 to 12% too small with the usual potentials, and 2 to 4% with semicore ones, which free the next s and p shells. With either they were about 4% too small at O, and 3% too large at H. In four cells of amorphous InGaZnO₄, semicore potentials raised In's by 10%, Ga's by 9% and Zn's by 4%. No value here is corrected for that. In five defects' cells with the usual potentials, a cutoff of 600 eV or four k-points moved an element's in r²SCAN by under 1% on average. No larger cell was tried, and no second code has repeated a film.", "lab_check": "Against seven measured couplings of Zn, Ga and O in crystalline oxides and hydroxides, r²SCAN's median miss was 20%, which misses our bar of 15%, LAK's 20% and HSE06's 18%. r²SCAN's were 20 to 26% too small at three Ga, 43% at the one Zn, and up to 17% too large at three O. With semicore potentials, which we tried afterwards, its median miss was 18%. We found none at In or H, or in a film.", "series": "Quadrupole couplings: perfect cells of amorphous In–Ga oxide (In:Ga = 3:1)", "cell": {"name": "cell 7", "atoms": "In54 Ga18 O108", "side_Å": 13.26, "film's_density_g/cm³": 6.51}, "¹¹⁵In": {"columns": "the atom (and its neighbours), its shortest and longest bonds in Å, C_Q in MHz in r²SCAN, LAK, HSE06 and semicore r²SCAN, and η in r²SCAN", "rows": ["0 (6 O) 2.09 2.32 -180 -180 -189 -188 0.12", "1 (6 O) 2.07 2.37 -196 -195 -207 -218 0.43", "2 (4 O) 2.00 2.22 -417 -413 -443 -441 0.75", "3 (4 O) 2.02 2.10 164 162 171 186 0.47", "4 (5 O) 2.07 2.19 355 350 371 384 0.07", "5 (6 O) 2.14 2.29 149 147 159 165 0.90", "6 (5 O) 2.09 2.19 196 194 207 218 0.79", "7 (6 O) 2.06 2.35 135 134 141 140 0.22", "8 (4 O) 2.03 2.08 -242 -237 -256 -260 0.27", "9 (6 O) 2.05 2.31 262 259 274 272 0.44", "10 (6 O) 2.08 2.32 -154 -152 -162 -172 0.23", "11 (6 O) 2.10 2.27 -169 -166 -178 183 0.93", "12 (6 O) 2.10 2.36 -244 -242 -259 -262 0.83", "13 (6 O) 2.09 2.22 159 159 166 178 0.67", "14 (7 O) 2.18 2.58 122 122 129 144 0.29", "15 (5 O) 2.10 2.23 185 183 195 206 0.70", "16 (6 O) 2.10 2.42 -223 -222 -235 -235 0.96", "17 (6 O) 2.07 2.38 208 206 218 222 0.74", "18 (6 O) 2.10 2.39 -157 -156 -165 -166 0.53", "19 (6 O) 2.03 2.51 -345 -343 -365 -362 0.93", "20 (5 O) 2.06 2.16 180 178 189 192 0.69", "21 (6 O) 2.05 2.49 -206 -205 -217 -216 0.88", "22 (5 O) 2.04 2.31 -157 -154 -163 -170 0.90", "23 (6 O) 2.13 2.33 206 204 217 232 0.91", "24 (5 O) 2.07 2.25 195 193 202 217 0.98", "25 (6 O) 2.09 2.33 185 184 195 201 0.95", "26 (6 O) 2.10 2.33 234 230 246 255 0.33", "27 (7 O) 2.11 2.64 270 268 282 287 0.45", "28 (5 O) 2.10 2.24 -238 -235 -254 -265 0.96", "29 (6 O) 2.08 2.48 268 264 282 291 0.88", "30 (6 O) 2.07 2.50 255 252 266 278 0.50", "31 (6 O) 2.02 2.60 348 346 365 369 0.81", "32 (7 O) 2.15 2.46 149 148 156 152 0.79", "33 (6 O) 2.05 2.45 -228 -228 -239 -256 0.08", "34 (5 O) 2.01 2.24 265 262 277 292 0.98", "35 (6 O) 2.09 2.40 -237 -235 -251 -258 0.90", "36 (5 O) 2.06 2.20 -160 -158 -170 -174 0.82", "37 (5 O) 2.09 2.28 -206 -203 -218 -218 0.53", "38 (6 O) 2.10 2.26 -79 -79 -83 -89 0.93", "39 (5 O) 2.06 2.16 287 286 301 323 0.60", "40 (6 O) 2.06 2.59 -245 -242 -257 -269 0.76", "41 (5 O) 2.01 2.19 -88 -88 -93 -92 0.48", "42 (5 O) 2.05 2.24 -267 -264 -280 -285 0.58", "43 (6 O) 2.09 2.43 -230 -229 -243 -241 0.47", "44 (6 O) 2.07 2.52 -165 -164 -175 -177 0.78", "45 (6 O) 2.08 2.52 -144 -144 -151 -155 0.23", "46 (6 O) 2.06 2.47 330 327 346 355 0.22", "47 (6 O) 2.09 2.31 -222 -221 -232 -235 0.42", "48 (6 O) 2.08 2.45 -229 -228 -240 249 0.95", "49 (6 O) 2.08 2.25 142 141 149 166 0.35", "50 (5 O) 2.09 2.17 186 182 195 199 0.55", "51 (6 O) 2.06 2.38 -302 -300 -318 -323 0.77", "52 (5 O) 2.08 2.25 313 310 330 346 0.54", "53 (5 O) 2.11 2.38 160 159 171 172 0.94"], "mean_size_of_C_Q_MHz": {"all": {"r²SCAN": 215, "LAK": 214, "HSE06": 227, "semicore r²SCAN": 233}, "the 3 with 4 O": {"r²SCAN": 274, "LAK": 271, "HSE06": 290, "semicore r²SCAN": 296}, "the 16 with 5 O": {"r²SCAN": 215, "LAK": 212, "HSE06": 226, "semicore r²SCAN": 235}, "the 32 with 6 O": {"r²SCAN": 214, "LAK": 212, "HSE06": 225, "semicore r²SCAN": 231}, "the 3 with 7 O": {"r²SCAN": 180, "LAK": 180, "HSE06": 189, "semicore r²SCAN": 194}}}, "⁷¹Ga": {"columns": "the atom (and its neighbours), its shortest and longest bonds in Å, C_Q in MHz in r²SCAN, LAK, HSE06 and semicore r²SCAN, and η in r²SCAN", "rows": ["54 (6 O) 1.97 2.08 -14.4 -14.5 -14.9 -15.8 0.06", "55 (4 O) 1.81 1.86 -10.3 -10.3 -10.6 -11.2 0.62", "56 (5 O) 1.87 2.04 21.3 21.5 21.9 23.6 0.47", "57 (5 O) 1.82 2.12 21.0 21.6 21.9 22.1 0.68", "58 (6 O) 1.90 2.17 -11.7 -11.8 -12.0 -12.7 0.31", "59 (5 O) 1.88 2.03 -20.4 -20.6 -21.1 -21.5 0.54", "60 (5 O) 1.86 2.00 19.5 19.6 20.2 21.4 0.67", "61 (4 O) 1.83 1.93 -17.2 -17.1 -17.9 -18.8 0.96", "62 (5 O) 1.86 2.03 24.1 24.2 25.0 26.1 0.56", "63 (4 O) 1.81 1.86 -11.8 -11.8 -12.3 -12.9 0.41", "64 (4 O) 1.82 1.90 14.4 14.6 14.8 15.2 0.86", "65 (4 O) 1.82 1.95 23.6 23.8 24.6 25.6 0.29", "66 (4 O) 1.80 1.88 17.9 17.9 18.5 19.4 0.73", "67 (4 O) 1.81 1.86 12.1 12.2 12.7 13.4 0.73", "68 (4 O) 1.85 1.92 14.4 14.5 14.9 15.4 0.79", "69 (5 O) 1.82 2.22 16.0 16.3 16.6 16.8 0.66", "70 (4 O) 1.82 1.89 -12.7 -12.7 -13.2 14.1 0.97", "71 (4 O) 1.85 1.89 -9.5 -9.5 -10.0 -10.7 0.63"], "mean_size_of_C_Q_MHz": {"all": {"r²SCAN": 16.2, "LAK": 16.4, "HSE06": 16.8, "semicore r²SCAN": 17.6}, "the 10 with 4 O": {"r²SCAN": 14.4, "LAK": 14.4, "HSE06": 14.9, "semicore r²SCAN": 15.7}, "the 6 with 5 O": {"r²SCAN": 20.4, "LAK": 20.6, "HSE06": 21.1, "semicore r²SCAN": 21.9}}}, "¹⁷O": {"columns": "the atom (and its neighbours), its shortest and longest bonds in Å, C_Q in MHz in r²SCAN, LAK, HSE06 and semicore r²SCAN, and η in r²SCAN", "rows": ["72 (In4) 2.08 2.52 3.38 3.19 3.55 3.37 0.72", "73 (InGa2) 1.83 2.09 5.09 4.79 5.28 5.10 0.20", "74 (In2Ga) 1.82 2.25 5.06 4.76 5.27 5.07 0.72", "75 (In3Ga) 1.89 2.37 4.08 3.85 4.24 4.07 0.54", "76 (In3Ga) 1.95 2.24 2.22 2.15 2.26 2.20 0.86", "77 (In3Ga) 1.86 2.33 -2.15 -2.05 -2.23 -2.15 0.51", "78 (InGa2) 1.84 2.17 5.77 5.37 6.01 5.79 0.34", "79 (In3Ga) 1.85 2.52 3.20 3.03 3.35 3.20 0.90", "80 (In3Ga) 1.97 2.29 2.74 2.56 2.83 2.72 0.55", "81 (In3) 2.08 2.16 4.60 4.22 4.90 4.59 0.78", "82 (In4) 2.10 2.44 2.86 2.68 2.99 2.85 0.35", "83 (In4) 2.10 2.35 2.78 2.60 2.93 2.77 0.37", "84 (In3) 2.01 2.11 5.65 5.20 5.96 5.65 0.39", "85 (In2Ga) 1.86 2.20 5.47 5.04 5.71 5.47 0.39", "86 (In4) 2.07 2.35 1.96 1.81 2.08 1.95 0.34", "87 (In2Ga) 1.85 2.09 -3.77 -3.53 -3.93 -3.77 0.84", "88 (In3Ga) 1.86 2.39 -4.02 -3.84 -4.13 -4.01 0.39", "89 (InGa2) 1.82 2.14 4.79 4.47 4.98 4.79 0.68", "90 (In2Ga) 1.81 2.13 4.96 4.57 5.19 4.96 0.20", "91 (In3) 2.01 2.14 4.18 3.86 4.41 4.16 0.67", "92 (In3Ga) 1.87 2.46 -2.58 -2.46 -2.64 -2.59 0.97", "93 (In4) 2.14 2.45 -3.94 -3.79 -4.14 -3.94 0.80", "94 (InGa2) 1.83 2.49 5.54 5.23 5.73 5.56 0.78", "95 (In2Ga2) 1.88 2.38 1.76 1.64 1.80 1.77 0.58", "96 (In3Ga) 1.89 2.33 -3.22 -3.12 -3.28 -3.23 0.65", "97 (In4) 2.09 2.64 3.23 2.95 3.45 3.23 0.28", "98 (In2Ga) 1.87 2.33 -3.49 -3.25 -3.69 -3.48 0.73", "99 (In3) 2.05 2.10 4.47 4.06 4.74 4.47 0.17", "100 (In2Ga) 1.86 2.12 6.45 5.95 6.70 6.44 0.39", "101 (In2Ga2) 1.93 2.24 1.96 1.85 2.07 1.96 0.15", "102 (In2Ga) 1.85 2.33 5.36 5.01 5.61 5.37 0.34", "103 (In4) 2.03 2.28 -1.45 -1.32 -1.60 -1.45 0.96", "104 (In4) 2.10 2.20 1.65 1.60 1.72 1.64 0.74", "105 (InGa2) 1.85 2.14 5.22 4.89 5.44 5.24 0.49", "106 (In3) 2.01 2.14 5.19 4.71 5.53 5.19 0.15", "107 (In3) 2.06 2.14 4.43 4.14 4.67 4.43 0.30", "108 (In2Ga) 1.90 2.18 4.51 4.20 4.74 4.51 0.55", "109 (In2Ga) 1.82 2.08 5.64 5.16 5.92 5.63 0.52", "110 (In4) 2.18 2.23 2.60 2.42 2.75 2.61 0.88", "111 (In4) 2.15 2.33 1.62 1.57 1.67 1.62 0.95", "112 (In4) 2.17 2.25 1.45 -1.38 1.58 1.45 0.90", "113 (InGa2) 1.83 2.16 -4.16 -4.00 -4.25 -4.18 0.74", "114 (In4) 2.13 2.24 2.75 2.58 2.89 2.74 0.89", "115 (InGa2) 1.85 2.26 3.79 3.52 4.00 3.80 0.09", "116 (In4) 2.11 2.25 3.58 3.40 3.68 3.57 0.65", "117 (In3) 2.06 2.09 5.47 5.03 5.76 5.46 0.55", "118 (In3Ga) 1.86 2.50 -3.12 -2.97 -3.23 -3.11 0.91", "119 (In2Ga) 1.82 2.20 3.65 3.43 3.84 3.66 0.86", "120 (In3Ga) 1.88 2.33 2.74 2.63 2.80 2.73 0.27", "121 (In3Ga) 1.83 2.55 2.78 2.61 2.94 2.79 0.58", "122 (In4) 2.15 2.23 -2.18 -2.07 -2.26 -2.17 0.74", "123 (In3) 2.09 2.12 3.22 3.06 3.33 3.21 0.46", "124 (In4) 2.06 2.24 -2.10 -1.98 -2.17 -2.08 0.53", "125 (In3Ga) 2.17 2.30 4.10 3.87 4.31 4.10 0.40", "126 (In4) 2.13 2.20 1.16 1.12 1.20 1.15 0.92", "127 (In3) 2.06 2.09 3.63 3.32 3.85 3.63 0.60", "128 (In3Ga) 1.98 2.48 -4.21 -3.94 -4.41 -4.21 0.54", "129 (In2Ga2) 1.94 2.34 2.22 2.07 2.34 2.22 0.47", "130 (In3Ga) 2.02 2.22 3.26 3.08 3.42 3.24 0.57", "131 (In4) 2.06 2.26 2.42 2.27 2.52 2.40 0.35", "132 (In2Ga2) 1.89 2.27 -2.32 -2.24 -2.36 -2.33 0.59", "133 (In4) 2.05 2.51 -1.64 -1.49 -1.76 -1.65 0.83", "134 (In4) 2.07 2.38 -3.89 -3.66 -4.06 -3.87 0.59", "135 (In2Ga) 1.82 2.15 -3.46 -3.20 3.72 -3.46 1.00", "136 (In2Ga) 1.95 2.11 4.57 4.25 4.70 4.56 0.08", "137 (In2Ga2) 1.93 2.47 -2.41 -2.29 -2.47 -2.42 0.86", "138 (In2Ga) 1.94 2.09 5.16 4.77 5.42 5.15 0.16", "139 (In4) 2.13 2.42 2.42 2.23 2.56 2.40 0.54", "140 (InGa2) 1.85 2.18 -5.17 -4.94 -5.36 -5.17 0.63", "141 (In2Ga) 1.82 2.11 5.44 5.03 5.70 5.43 0.32", "142 (In3) 2.02 2.09 5.51 5.02 5.81 5.49 0.14", "143 (In3Ga) 2.04 2.18 1.13 1.07 1.19 1.13 0.32", "144 (In2Ga) 1.97 2.17 4.63 4.30 4.84 4.62 0.45", "145 (In4) 2.12 2.29 -1.76 -1.62 -1.89 -1.75 0.55", "146 (In4) 2.15 2.36 2.33 2.21 2.41 2.32 0.82", "147 (In4) 2.09 2.33 -2.31 -2.10 -2.45 -2.28 0.61", "148 (In3) 2.10 2.17 4.87 4.46 5.18 4.87 0.40", "149 (In2Ga2) 1.84 2.43 -3.77 -3.67 -3.81 -3.77 0.59", "150 (In3) 2.09 2.10 3.65 3.32 3.92 3.64 0.84", "151 (In2Ga) 1.86 2.16 4.54 4.29 4.76 4.54 0.78", "152 (In3Ga) 2.12 2.23 -2.45 -2.30 -2.62 -2.44 0.54", "153 (In4) 2.13 2.31 -1.90 -1.76 2.03 -1.89 0.94", "154 (In4) 2.11 2.58 3.48 3.26 3.68 3.48 0.62", "155 (In2Ga) 1.81 2.14 4.53 4.10 4.79 4.51 0.56", "156 (In4) 2.08 2.40 2.49 2.34 2.61 2.49 0.86", "157 (In3Ga) 2.02 2.60 3.45 3.25 3.62 3.46 0.67", "158 (In2Ga) 1.83 2.10 5.04 4.58 5.34 5.04 0.60", "159 (In3Ga2) 2.00 2.59 2.30 2.20 2.36 2.30 0.74", "160 (In2Ga2) 1.98 2.24 -2.63 -2.57 -2.65 -2.62 0.72", "161 (In3Ga) 1.96 2.44 -3.21 -3.13 -3.30 -3.21 0.06", "162 (In3Ga) 1.95 2.45 -1.92 -1.80 -2.00 -1.93 0.83", "163 (In4) 2.10 2.33 -2.69 -2.58 -2.83 -2.68 0.39", "164 (In3) 2.03 2.16 6.30 5.90 6.57 6.29 0.30", "165 (InGa2) 1.90 2.08 5.06 4.78 5.20 5.05 0.27", "166 (In3) 2.05 2.15 4.38 4.03 4.62 4.38 0.10", "167 (In3Ga) 1.86 2.45 2.47 2.32 2.59 2.46 0.84", "168 (In3Ga) 2.04 2.29 3.62 3.43 3.79 3.61 0.37", "169 (InGa2) 1.92 2.13 2.70 2.47 2.84 2.72 0.25", "170 (In3Ga) 1.88 2.35 3.64 3.53 3.70 3.63 0.33", "171 (In4) 2.14 2.24 -1.87 -1.75 -2.02 -1.87 0.90", "172 (In3Ga) 1.86 2.40 -2.97 -2.85 -3.07 -2.97 0.31", "173 (In2Ga) 1.82 2.13 5.39 5.04 5.62 5.40 0.36", "174 (In4) 2.11 2.22 0.99 0.98 1.02 0.99 0.75", "175 (InGa2) 1.80 2.09 3.89 3.60 4.03 3.89 0.70", "176 (In4) 2.10 2.36 -2.76 -2.58 -2.91 -2.73 0.70", "177 (In2Ga) 1.81 2.16 5.57 5.24 5.75 5.56 0.36", "178 (In3) 2.04 2.19 4.80 4.39 5.11 4.81 0.47", "179 (In3Ga) 2.07 2.21 2.23 2.16 2.33 2.22 0.21"], "mean_size_of_C_Q_MHz": {"all": {"r²SCAN": 3.53, "LAK": 3.3, "HSE06": 3.69, "semicore r²SCAN": 3.52}, "the 46 with 3 metals": {"r²SCAN": 4.74, "LAK": 4.4, "HSE06": 4.97, "semicore r²SCAN": 4.74}, "the 61 with 4 metals": {"r²SCAN": 2.63, "LAK": 2.48, "HSE06": 2.74, "semicore r²SCAN": 2.62}}}, "run_times": ["r²SCAN ground state, with core levels and field gradients, in VASP (180 atoms): 654 s on 16 vCPUs (Intel Xeon).", "LAK ground state, with core levels and field gradients, in VASP (180 atoms): 831 s on 16 vCPUs (Intel Xeon).", "HSE06 ground state, with core levels and field gradients, in VASP (180 atoms): 2,522 s on 16 vCPUs (Intel Xeon).", "semicore r²SCAN ground state, with core levels and field gradients, in VASP (180 atoms): 2,069 s on 16 vCPUs (Intel Xeon)."]}